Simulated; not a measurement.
{"formula": "Co5FeS8", "space_group": "F-43m", "property": "magnetic ground state among collinear orders", "method": {"name": "r²SCAN", "program": "dft", "known_error": "On insulators without a U in our tests, it told rightly whether a magnet has a net moment or is an antiferromagnet in 124 of 135, missed measured ordered moments by 0.4 μB on average, and gave an order to 9 of 22 that really have none. Its competing phases and elements may have used one too. Put on one zero, their energies agreed within 0.13 meV per atom in nine of ten, but about one magnetic run in fifty ended in another state."}, "notes": ["The moments are spins alone, and a site's is that within a sphere whose radius is about 0.4 of its atom's shortest bond.", "A label such as Co1 counts that element's sites, in the structure's order.", "r²SCAN's large moments can open a gap in a chalcogenide or pnictide of Fe, Co or Ni that is really a metal, as FeSe is, though a real gap may also be over twice as wide."], "caution": "Some of these results are doubtful; see the notes after them.", "structure": {"cell": {"a": 9.485}, "sites": [["Co", "4a", 0, 0, 0], ["Co", "16e", 0.625, 0.625, 0.625], ["Fe", "4c", 0.25, 0.25, 0.25], ["S", "16e", 0.3877, 0.3877, 0.3877], ["S", "16e", 0.863, 0.863, 0.863]], "relaxed_in": "r²SCAN", "starting_structure": "a calculated one from the Alexandria database"}, "values": {"magnetic_order": "ferrimagnetic", "kind_of_order_is_decided_in_this_method": false, "net_moment_μB_per_formula_unit": 1.01, "magnetisation_T": 0.055, "site_moments_μB": {"Co1": -2.03, "Fe": 2.98}, "list_of_orders": [{"order": "the ground state's order (spins opposed in all of the Co1–Fe pairs at 4.11 Å)", "energy_meV_per_magnetic_atom": -115}, {"order": "parallel spins", "energy_meV_per_magnetic_atom": 0}, {"order": "parallel spins with another filling of the orbitals", "energy_meV_per_magnetic_atom": 7.4}]}, "ground_state": {"method": "r²SCAN", "program": "dft", "energy_above_hull_meV_per_atom": 11}, "notes_on_the_results": {"notes": ["By their coarse meshes of k-points, the list's energies can be several meV off.", "The magnetic order is undecided, since the states that were compared may fill their orbitals differently. The values are for the one that ends lowest. Spins are opposed in all of the Co1–Fe pairs at 4.11 Å.", "This is the lowest state found from 33 collinear starts. The list's distances and energies, per magnetic atom, are from rougher runs with fewer k-points, on one structure close to the final one. With the two compared states relaxed and with the full k-points, this state lies 140 meV per magnetic atom below parallel spins. The list leaves out further states, from −107 up. The atoms that count as magnetic here are 1/5 of the Co and all of the Fe.", "Parallel spins weren't found with it split alike, so the difference between the two isn't a coupling of spins alone.", "A distortion to a lower symmetry strains the crystal by up to 0.3% and shifts atoms by up to 0.01 Å, which is averaged out in the structure that is given."]}}